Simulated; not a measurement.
{"material": "amorphous Si₅₂Al₃₅B₁₃ oxide", "family": "silicate glasses and oxynitrides", "design": {"base": "Si", "second": "Al", "second_percent": 35, "third": "B", "third_percent": 13, "fourth": null, "fourth_percent": 0, "nitrogen": 0}, "nominal_atomic_percent": {"Al": 12.68, "B": 4.71, "O": 63.77, "Si": 18.84}, "method": "One cell of this glass, which learned potentials quenched from the melt and DFT then relaxed. One cell's values scatter about the glass's. Springs kept the hot anions from pairing. So fast a quench leaves more disorder than a real glass has, and the composition may really crystallise or unmix. VASP then calculated the cells in r²SCAN+rVV10 at one k-point, without spin. A learned potential proposes how the ions follow a strain or a field, and directions in which it slides are pinned. That can leave one cell's modulus a fifth too high. The moduli are Voigt's averages, an upper bound. Neighbours are counted within 1.32 times the cation's usual distance to its three nearest anions, and their means are over the cations. The mean bond length averages each kind of bond's median. The formation energy is from the elements' crystals and molecules, with no correction. The electrons' responses are plain r²SCAN's. The spectrum is of independent electrons on a finer mesh, with the empty bands raised by HSE06's shift. Tauc's line is fitted where α is 30,000 to 200,000 per cm, and no gap is given where it ends well below the cells' lowest transitions. The index is at 633 nm, from ε∞ in a finite field, with that spectrum's dispersion.", "check_against_measurements": {"summary": "Against measurements on dense films and bulk glasses of oxides and oxynitrides, this method's mean error, and its root-mean-square error in a change, were: density 1% low and 5% (45 cases); Young's modulus 18% low and 21% (29 cases); index 1% high and 3% (34 cases); dielectric constant κ 3% low and 37% (76 cases); Tauc gap 13% low and 23% (31 cases, and 1 with no value). Over amorphous materials of all sorts, they were 1% high and 2% for 50 bond lengths, and 1% high and 13% for 53 coordination numbers. No formation energy or thermal conductivity was compared.", "properties": {"density": {"bar": "met", "least_change_taken_as_resolved": "12%"}, "Young's modulus": {"bar": "missed, with an error in a change of 21% (23% among films), against a bar of 11% and 64% for predicting no change", "least_change_taken_as_resolved": "26%"}, "refractive index": {"bar": "missed, with an error in a change of 4.1% among films, against a bar of 3.5% and 19% for predicting no change", "least_change_taken_as_resolved": "7%"}, "dielectric constant κ": {"bar": "missed, with an error in a change of 37% (45% among films), against a bar of 15% and 90% for predicting no change", "least_change_taken_as_resolved": "57%"}, "Tauc gap": {"bar": "missed, with an error in a change of 23%, against a bar of 9% and 39% for predicting no change", "least_change_taken_as_resolved": "26%"}, "mean bond length": {"bar": "missed, with an error in a change of 2.7% among films, against a bar of 2% and 22% for predicting no change", "least_change_taken_as_resolved": "4%"}, "mean coordination number": {"bar": "missed, with an error in a change of 13% (15% among films), against a bar of 10% and 69% for predicting no change", "least_change_taken_as_resolved": "17%"}}}, "atoms_in_the_cell": {"Al": 13, "B": 5, "O": 65, "Si": 19}, "density_g_per_cm3": 2.382, "youngs_modulus_gpa": 83.735, "mean_coordination": 4.0, "mean_bond_length_angstrom": 1.654, "formation_energy_ev_per_atom": -2.95, "static_dielectric_constant": 5.022, "refractive_index": 1.517, "tauc_gap_ev": 6.758, "bulk_modulus_gpa": 64.055, "shear_modulus_gpa": 32.655, "electronic_dielectric_constant": 2.274, "hse06_gap_between_levels_at_gamma_ev": 5.969, "failures": [], "structure_from_the_learned_potential": {"cubic_cell_side_angstrom": 11.13, "positions_angstrom": {"Al": [[10.492, 2.666, 6.814], [6.633, 5.457, 9.047], [10.328, 8.277, 6.937], [3.941, 0.513, 6.785], [6.701, 10.945, 9.856], [2.286, 9.542, 10.16], [5.946, 5.315, 6.17], [0.235, 2.231, 1.263], [7.036, 7.896, 0.235], [3.671, 3.797, 8.198], [4.816, 9.599, 0.287], [3.179, 9.793, 4.056], [8.814, 7.215, 8.919]], "B": [[1.734, 1.854, 7.283], [11.029, 7.993, 10.598], [7.913, 3.286, 5.491], [4.426, 4.353, 10.498], [5.804, 1.888, 7.432]], "O": [[10.957, 9.815, 7.381], [5.912, 1.654, 1.664], [5.627, 6.498, 4.988], [4.301, 6.072, 2.79], [1.676, 5.951, 7.313], [4.468, 5.346, 0.341], [1.058, 8.317, 10.066], [11.096, 7.592, 0.921], [6.927, 5.908, 7.433], [4.502, 2.214, 7.674], [2.942, 10.142, 0.563], [9.454, 2.306, 9.009], [3.026, 0.019, 3.04], [0.566, 5.278, 9.575], [2.756, 7.353, 1.126], [7.286, 10.604, 8.258], [3.921, 8.831, 9.834], [10.755, 3.083, 2.649], [3.022, 6.596, 5.096], [1.026, 0.72, 1.487], [2.954, 4.177, 9.955], [6.686, 3.796, 5.642], [6.776, 2.241, 8.269], [10.996, 7.58, 5.537], [1.366, 5.252, 0.877], [5.032, 4.747, 9.209], [10.759, 4.269, 7.297], [2.352, 0.997, 6.477], [7.979, 4.353, 9.243], [3.363, 1.578, 0.927], [4.276, 8.49, 3.779], [9.826, 1.379, 0.641], [1.029, 6.774, 3.133], [5.331, 7.727, 0.842], [5.151, 0.405, 10.532], [1.724, 10.753, 9.066], [8.536, 8.369, 7.514], [1.571, 9.14, 4.25], [10.308, 6.745, 7.967], [5.87, 0.979, 6.383], [8.645, 2.958, 6.743], [9.716, 0.826, 3.235], [2.108, 3.051, 7.734], [7.85, 0.918, 10.431], [7.399, 6.815, 9.962], [10.308, 11.113, 9.565], [3.541, 7.699, 7.461], [8.565, 3.008, 4.337], [0.382, 1.391, 7.668], [10.209, 8.383, 3.292], [7.811, 10.991, 1.779], [5.951, 8.373, 8.029], [4.126, 5.051, 6.882], [10.046, 9.965, 1.283], [5.327, 10.225, 1.84], [6.533, 9.415, 10.674], [9.785, 8.016, 10.137], [10.859, 2.211, 5.211], [4.255, 10.34, 7.852], [6.839, 9.677, 5.853], [4.306, 10.639, 5.279], [6.478, 0.334, 3.913], [0.733, 3.008, 10.95], [8.348, 7.85, 1.386], [5.016, 3.111, 10.817]], "Si": [[5.929, 10.868, 5.264], [1.338, 6.699, 1.569], [4.228, 6.6, 1.275], [4.878, 1.709, 0.406], [0.29, 5.504, 7.998], [9.376, 1.138, 10.161], [2.561, 0.318, 1.567], [3.087, 6.352, 6.674], [1.433, 4.386, 10.613], [0.466, 8.004, 4.115], [7.149, 9.275, 7.405], [9.358, 0.207, 1.802], [0.296, 10.96, 8.387], [9.771, 8.441, 1.764], [10.018, 2.327, 3.861], [4.343, 6.954, 4.158], [8.159, 3.058, 8.374], [6.327, 0.225, 2.298], [4.41, 8.81, 8.254]]}}, "structure_relaxed_by_dft": {"cubic_cell_side_angstrom": 11.131, "positions_angstrom": {"Al": [[10.49, 2.668, 6.827], [6.632, 5.468, 9.043], [10.327, 8.276, 6.939], [3.945, 0.509, 6.792], [6.701, 10.938, 9.849], [2.296, 9.55, 10.161], [5.941, 5.305, 6.166], [0.231, 2.232, 1.259], [7.03, 7.893, 0.238], [3.669, 3.799, 8.193], [4.822, 9.602, 0.282], [3.18, 9.795, 4.065], [8.817, 7.232, 8.928]], "B": [[1.736, 1.855, 7.283], [11.027, 8.013, 10.599], [7.915, 3.271, 5.501], [4.424, 4.357, 10.494], [5.805, 1.891, 7.439]], "O": [[10.969, 9.809, 7.388], [5.933, 1.653, 1.639], [5.629, 6.484, 4.98], [4.286, 6.084, 2.785], [1.667, 5.954, 7.308], [4.449, 5.347, 0.343], [1.062, 8.336, 10.078], [11.09, 7.589, 0.923], [6.919, 5.91, 7.425], [4.499, 2.214, 7.681], [2.953, 10.147, 0.561], [9.451, 2.305, 9.026], [3.024, 0.012, 3.039], [0.565, 5.288, 9.576], [2.742, 7.362, 1.119], [7.289, 10.608, 8.251], [3.927, 8.829, 9.838], [10.756, 3.088, 2.647], [3.021, 6.607, 5.096], [1.03, 0.725, 1.48], [2.946, 4.175, 9.946], [6.688, 3.781, 5.663], [6.777, 2.235, 8.281], [11.002, 7.571, 5.545], [1.368, 5.249, 0.877], [5.028, 4.758, 9.205], [10.744, 4.274, 7.305], [2.351, 0.983, 6.491], [7.978, 4.364, 9.238], [3.376, 1.578, 0.931], [4.283, 8.498, 3.783], [9.827, 1.376, 0.651], [1.027, 6.768, 3.132], [5.32, 7.734, 0.838], [5.153, 0.4, 10.521], [1.733, 10.771, 9.075], [8.543, 8.376, 7.51], [1.576, 9.132, 4.253], [10.306, 6.753, 7.976], [5.868, 0.978, 6.389], [8.649, 2.938, 6.751], [9.744, 0.819, 3.248], [2.104, 3.06, 7.72], [7.852, 0.897, 10.44], [7.398, 6.821, 9.962], [10.314, 11.112, 9.572], [3.538, 7.696, 7.468], [8.564, 2.99, 4.343], [0.375, 1.39, 7.672], [10.214, 8.381, 3.296], [7.831, 10.982, 1.804], [5.957, 8.371, 8.02], [4.122, 5.048, 6.875], [10.062, 9.96, 1.286], [5.336, 10.229, 1.833], [6.535, 9.41, 10.665], [9.783, 8.044, 10.136], [10.869, 2.228, 5.222], [4.268, 10.339, 7.858], [6.842, 9.683, 5.842], [4.3, 10.639, 5.285], [6.461, 0.356, 3.91], [0.725, 3.006, 10.944], [8.34, 7.854, 1.39], [5.018, 3.114, 10.806]], "Si": [[5.924, 10.875, 5.259], [1.329, 6.698, 1.565], [4.214, 6.608, 1.268], [4.886, 1.709, 0.39], [0.283, 5.511, 7.999], [9.376, 1.131, 10.171], [2.567, 0.319, 1.564], [3.083, 6.35, 6.673], [1.427, 4.387, 10.608], [0.467, 7.996, 4.12], [7.153, 9.277, 7.394], [9.377, 0.2, 1.814], [0.301, 10.962, 8.391], [9.767, 8.436, 1.769], [10.03, 2.329, 3.868], [4.345, 6.957, 4.159], [8.158, 3.058, 8.382], [6.341, 0.227, 2.293], [4.414, 8.806, 8.255]]}}, "run_times": ["melt and quench on the learned potential PET-MAD-S 1.6, 6 runs (97 to 102 atoms): 4,353 to 7,161 s each on 4 vCPUs (AMD EPYC, Intel Xeon).", "r²SCAN+rVV10 relaxation in VASP, 6 runs (97 to 102 atoms): 160 to 414 s each on 16 vCPUs (AMD EPYC, Intel Xeon).", "r²SCAN response to a field in VASP, 4 runs (97 to 102 atoms): 748 to 1,734 s each on 16 vCPUs (AMD EPYC, Intel Xeon).", "r²SCAN response to a field in VASP (again, by damped steps, as the Born charges had missed their sum rule), 3 runs (102 atoms): 1,578 to 2,540 s each on 16 vCPUs (AMD EPYC).", "r²SCAN+rVV10 force constants in VASP, 4 runs (97 to 102 atoms): 486 to 715 s each on 16 vCPUs (AMD EPYC).", "r²SCAN+rVV10 elastic constants in VASP, 6 runs (97 to 102 atoms): 672 to 2,057 s each on 16 vCPUs (AMD EPYC, Intel Xeon).", "HSE06 levels in VASP, 4 runs (97 to 102 atoms): 112 to 186 s each on 16 vCPUs (AMD EPYC, Intel Xeon).", "r²SCAN optical spectrum in VASP, 4 runs (97 to 102 atoms): 399 to 423 s each on 16 vCPUs (AMD EPYC, Intel Xeon)."]}